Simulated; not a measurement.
{"formula": "PtAl4B", "space_group": "I4_1/amd", "property": "optical response and colour of a metal", "method": {"name": "r²SCAN", "program": "dft", "known_error": "In our tests on 21 metals, its reflectance near 633 nm missed the measured one by 4 percentage points in the median, but by 19 to 28 in copper, TiN and AuAl₂, and in an earlier test by 38 in VN."}, "notes": ["The spectrum is that of independent particles, without local fields or spin–orbit coupling. The free electrons' damping isn't calculated, but taken as 0.1 eV. The transitions between bands are smeared by 0.1 eV, and their lifetimes, which would smooth peaks and dips, are left out.", "A reflectance is a flat surface's at normal incidence, and the colour is that of its mirror reflection in daylight. They and ε are means over polarisations. The film is free-standing and has that mean ε, and the sunlight is AM1.5G. The sphere is far smaller than the wavelength, and a value for a range is a mean over photon energy. The dip is the lowest clear local minimum from 390 to 750 nm, and its place is only rough.", "The lowest plasmon is taken as the first energy at which ε₁ rises through zero with an ε₂ under 2, or under 5 if that zero is sharp. The strongest peak of energy loss can lie far higher. Over 8 eV ε₁ often grazes zero, so the plasmon can be many eV wide, and another zero could have counted. Its energy hasn't been tested against measurement."], "structure": {"origin_choice": 2, "cell": {"a": 5.676, "c": 11.27}, "sites": [["Pt", "4a", 0, 0.75, 0.125], ["Al", "16f", 0.2633, 0, 0], ["B", "4b", 0, 0.25, 0.375]], "relaxed_in": "r²SCAN", "starting_structure": "a guess, made by putting other elements into another crystal's structure, and relaxing or resizing it with learned potentials"}, "values": {"unscreened_plasma_energy_of_free_electrons_eV": 4.76, "least_unscreened_plasma_energy_over_polarisations_eV": 4.52, "polarisation_of_plasmon_and_onset": "along c", "lowest_plasmon_eV": 18.47, "interband_onset_eV": null, "reflectance_percent": {"450 nm": 45, "550 nm": 41, "633 nm": 37, "650 nm": 37}, "permittivity_at_633_nm": {"ε1": 8.7, "ε2": 10}, "dip_in_reflectance": {"wavelength_nm": 660, "reflectance_percent": 37}, "interband_ε2": {"0.5 eV": 40, "0.75 eV": 12, "1 eV": 7.5, "1.25 eV": 7.3, "1.5 eV": 11, "2 eV": 10, "3 eV": 19, "5 eV": 11}, "colour_CIELAB": {"L*": 70, "a*": -3, "b*": -6, "C*": 6}, "sunlight_absorbed_by_an_opaque_piece_percent": 50, "daylight_through_a_10_nm_film_percent": 32, "width_of_hyperbolic_range_eV": 0.0, "absorption_of_a_small_sphere_in_water_um2_per_um3": {"400 to 700 nm": 9.5, "700 to 1350 nm": 9.9}, "mean_interband_ε2_from_800_to_2500_nm": 12}, "ground_state": {"method": "r²SCAN", "program": "dft", "energy_above_hull_meV_per_atom": 19, "magnetic_order": "none"}, "notes_on_the_results": {"notes": ["The free electrons' plasma energy is 4.76 eV (4.5 across c and 5.2 along c). The plasmon is given for light polarised along c, where the crystal conducts best. That polarisation's ε₁ first rises through zero at 1.40 eV, but with an ε₂ of 7.3 that is too damped to count as a plasmon. The lowest zero that is sharp, or has little loss, is the plasmon at 18.47 eV.", "Up to 8 eV, the mean ε₂ of the transitions between bands has a local peak of 23 at 3.6 eV. For light polarised along c, the ε₂ of the transitions between bands is already over 1 at 0.3 eV, the lowest energy that is looked at, so no onset is given. A clear window, in which it stays under 1 just above the plasmon, is looked for only where the plasmon lies under 5 eV.", "Between 0.5 and 5 eV, a small sphere of it in water absorbs with its most prominent peak at 1.25 eV, where its cross-section for each volume is 13 μm² per μm³ and ε is −5.7 + 7.3i for the polarisation that absorbs most. By 5 eV that cross-section has risen further, to 45. The sphere's plasmon needs ε₁ near −3.5 and a small ε₂.", "From 1.20 eV to 1.40 eV, ε₁ is negative for one polarisation and positive for another, and that is the widest of several such stretches. But to count as hyperbolic it has to be larger in size than ε₂ in both, and no such range is 0.05 eV wide. Within that stretch it comes nearest at 1.32 eV, where ε is 4.3 + 10i across c and −2.9 + 7.2i along c."]}, "run_times": {"this_property": ["r²SCAN single point with independent-particle optics (12 atoms, 392 k-points, 196-point k-mesh for the optics, 100 bands, k·p interpolation between the k-points): 56 s on 4 vCPUs (AMD EPYC)."]}}